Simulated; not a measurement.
{"formula": "ScNi8", "space_group": "I4/mmm", "property": "relaxed structure and formation energy", "method": {"name": "r²SCAN", "program": "dft", "known_error": "On magnetic metals in our tests, it missed measured formation enthalpies by 0.08 eV per atom and volumes by 2% on average. Its competing phases and elements may have used any of our builds. Put on one zero, their energies agreed within 0.13 meV per atom in nine of ten, but about one magnetic run in fifty ended in another state."}, "notes": ["A learned potential took the relaxation's first steps, and DFT finished it. No distortion of lower symmetry was looked for, except any that an order of spins or orbitals brings, so the crystal may be unstable against one.", "The hull is built from a list of measured and predicted phases of these elements, in the same method. Most of those were relaxed by a learned potential and then loosely by DFT, which in a few left the potential's cell as it was.", "In our tests the cohesive energies of 22 transition metals missed by 0.4 eV per atom on average, and a compound carries its elements' errors in proportion.", "The states at the Fermi level are averaged over about 0.1 eV.", "A label such as Ni1 counts that element's sites, in the structure's order.", "The formation energy is relative to hcp Sc (ferromagnetic in r²SCAN, unlike the real metal; the moments lower that metal by about 40 meV per Sc atom) and ferromagnetic fcc Ni.", "Our list of phases has no other structure of this formula, so none was compared.", "r²SCAN can give a metal moments that are too large, or that the real one lacks, and can choose the wrong order."], "values": {"formation_energy_eV_per_atom": -0.119, "energy_above_hull_meV_per_atom": 64, "cohesive_energy_eV_per_atom": 4.7, "band_gap_eV": 0.0, "states_at_fermi_level_per_eV_per_atom": 0.82, "unenhanced_sommerfeld_coefficient_mJ_per_K2_per_mol_of_atoms": 1.94, "density_g_per_cm3": 8.34, "volume_Å3_per_atom": 11.38, "magnetic_order": "ferromagnetic", "kind_of_order_is_decided_in_this_method": true, "net_moment_μB_per_formula_unit": 4.08, "dimensions_of_bonding": 3, "is_polar": false, "nearest_neighbours_Å": {"Ni–Ni": 2.42, "Sc–Ni": 2.57}, "neighbours": {"Sc": "12 Ni (4 at 2.57 and 8 at 2.58 Å) [cuboctahedron]", "Ni1": "10 Ni at 2.42 to 2.64 Å and 2 Sc at 2.58 Å [cuboctahedron]", "Ni2": "11 Ni at 2.43 to 2.55 Å and 1 Sc at 2.57 Å [cuboctahedron]"}, "shortest_distances_of_other_pairs_Å": {"Sc–Sc": 3.57}, "lowest_mixture_of_other_formulas": [{"formula": "ScNi4", "space_group": "C2/m", "share_of_atoms": 0.556, "formation_energy_eV_per_atom": -0.329, "structure_is_by_analogy": true}, {"formula": "Ni", "share_of_atoms": 0.444}], "energy_above_that_mixture_meV_per_atom": 64}, "structure": {"cell": {"a": 7.572, "c": 3.572}, "sites": [["Sc", "2a", 0, 0, 0], ["Ni", "8h", 0.326, 0.326, 0], ["Ni", "8i", 0.3397, 0, 0]], "relaxed_in": "r²SCAN", "before_relaxation": {"source": "a calculated one from the Open Quantum Materials Database", "space_group": "I4/mmm", "cell": {"a": 7.618, "c": 3.595}, "sites": [["Sc", "2a", 0, 0, 0], ["Ni", "8h", 0.3257, 0.3257, 0], ["Ni", "8i", 0.3391, 0, 0]]}}, "notes_on_the_results": {"notes": ["The relaxed crystal is itself among the listed phases, one from OQMD."]}, "run_times": {"relaxation_and_ground_state": ["The learned potential PET-OMat, first guess at the structure, which DFT may not use (9 atoms): 9 s on 4 vCPUs (Intel Xeon).", "r²SCAN single point, 5 runs (9 atoms): from 10 s (648 k-points, light settings) to 40 s (1,029 k-points, spin-polarised) on 4 vCPUs (Intel Xeon), summing to 1.7 min.", "r²SCAN single point, 5 runs (spin-polarised): from 11 s (18 atoms, 324 k-points, light settings) to 72 s (18 atoms, 448 k-points) on 16 vCPUs (AMD EPYC), summing to 2.2 min.", "r²SCAN relaxation, 2 runs (spin-polarised, 4 steps): 8 s (9 atoms, 375 k-points) and 21 s (18 atoms, 192 k-points) on 16 vCPUs (AMD EPYC).", "r²SCAN single point, 5 runs (spin-polarised, light settings): from 26 s (18 atoms, 324 k-points) to 92 s (9 atoms, 648 k-points) on 16 vCPUs, summing to 5.5 min.", "r²SCAN single point with band energies (9 atoms, 1,029 k-points, bands at 229 k-points, spin-polarised): 20 s on 16 vCPUs (AMD EPYC).", "Together these used 2.4 vCPU-hours."]}}